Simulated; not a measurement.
{"formula": "MgF2", "space_group": "P4_2/mnm", "property": "point defect", "of": {"defect": "O on F's site"}, "method": {"name": "HSE06 supercell at one k-point, with the atoms relaxed from where r²SCAN left them after a search in PBEsol, and corrected for its size, with r²SCAN's changes of energy in a larger supercell of 192 atoms", "program": "VASP 6.6.1, with our DFT code for the band gap and the permittivities, and pydefect 0.10.1 for the correction", "known_error": "Only two deep acceptors' levels were checked, which were 0.06 and 0.13 eV deeper than measured; those tests had no larger supercell and no relaxation in the hybrid."}, "notes": ["Charges from +3 to −1 were calculated, in a supercell of 78 atoms whose images lie 9.7 Å apart. There, at one mean-value k-point, away from Γ, VASP relaxed 26 defect structures with PBEsol, and then, with r²SCAN, the best at each charge that the defect held. A relaxation stops, often at its first step in the second functional, once it is predicted to gain under 4 meV more in the first or 8 meV in the second, and that gain is counted. One that runs out of steps may have up to 50 meV left. The size correction (after Kumagai and Oba) uses a static permittivity of 4.6 to 5.4 by axis.", "Only the nearest neighbours are listed, so longer bonds may be left out.", "The remaining notes are on the crystal's structure and ground state.", "The gap of a halide in r²SCAN is typically 25 to 35% too narrow, by our tests."], "caution": "Some of these results are doubtful; see the notes after them.", "values": {"host_band_gap_eV": 9.47, "stable_charges": [3, 2, 1, 0, -1], "transition_levels": [{"charges": "+3/+2", "above_valence_band_eV": 0.26, "below_conduction_band_eV": 9.21}, {"charges": "+2/+1", "above_valence_band_eV": 0.37, "below_conduction_band_eV": 9.1}, {"charges": "+1/0", "above_valence_band_eV": 1.11, "below_conduction_band_eV": 8.37}, {"charges": "0/-1", "above_valence_band_eV": 5.2, "below_conduction_band_eV": 4.27}], "capture_of_a_carrier": {"charge_before": -1, "captures": "hole", "zero_phonon_line_eV": 5.2, "relaxation_energy_eV": 1.8, "mean_phonon_energy_meV": 63, "huang_rhys_factor": 28.7, "classical_barrier_to_nonradiative_capture_eV": 1.61, "emission_peak_if_radiative_eV": 3.4, "emission_width_at_300_K_eV": 0.86}}, "structure": {"cell": {"a": 4.622, "c": 3.046}, "sites": [["Mg", "2a", 0, 0, 0], ["F", "4f", 0.3029, 0.3029, 0]], "relaxed_in": "r²SCAN", "starting_structure": "a measured one from the Crystallography Open Database"}, "ground_state": {"method": "r²SCAN", "program": "our DFT code", "energy_above_hull_meV_per_atom": 0, "magnetic_order": "none"}, "notes_on_the_results": {"notes": ["VASP then relaxed the perfect cell and five of the defect's structures in HSE06, on the same lattice. The perfect cell's atoms hardly moved. The valence-band top is the perfect cell's highest level, moved by r²SCAN's step from its k-point to the true top, and the gap of 9.5 eV is HSE06's by our DFT code.", "With r²SCAN, VASP also relaxed the states that are stable or nearly so in a larger supercell, of 192 atoms whose images lie 13.1 Å apart, and corrected them likewise. That changed their energies by +0.31 eV at +3, +0.10 eV at +2, +0.03 eV at +1, 0.00 eV at 0 and 0.00 eV at −1. HSE06 wasn't run in that cell, and its energies at those charges are given the same changes. A still larger cell might move a level by up to as much again, either way.", "As the Fermi level rises through the gap, the defect's charge goes from +3 to +2, then +1, then 0, then −1. (+3/+2) lies 0.26 eV above the valence-band top and 9.21 eV below the conduction-band bottom. (+2/+1) lies 0.37 eV above the valence-band top and 9.10 eV below the conduction-band bottom. (+1/0) lies 1.11 eV above the valence-band top and 8.37 eV below the conduction-band bottom. (0/−1) lies 5.20 eV above the valence-band top and 4.27 eV below the conduction-band bottom.", "Counting from the valence-band top, the study from r²SCAN's energies, in the same gap, has (+3/+2) at 0.07 eV; (+2/+1) at 0.42 eV; (+1/0) at 0.95 eV; (0/−1) at 5.16 eV.", "At a charge of −1, it has 3 Mg at 1.88 Å, where F had 3 Mg at 1.99 Å. At a charge of 0, with one unpaired electron and 94% of the atoms' spin on one O, it has 3 Mg at 2.01 to 2.04 Å, where F had 3 Mg at 1.99 Å. At a charge of +1, it has 1 F at 1.48 Å and 3 Mg at 2.08 to 2.17 Å, where F had 3 Mg at 1.99 Å, and lies 0.3 Å off the site, and one F atom has moved 1.2 Å towards the defect's site. At a charge of +2, with one unpaired electron and 95% of the atoms' spin on one O and one F, it has 1 F at 1.40 Å and 1 Mg at 2.17 Å, where F had 3 Mg at 1.99 Å, and lies 1.5 Å off the site, and one Mg atom has moved 1.3 Å away from the defect's site. At a charge of +3, it has 2 F at 1.39 Å, where F had 3 Mg at 1.99 Å, and lies 1.7 Å off the site, and one Mg atom has moved 1.9 Å away from the defect's site.", "The defect's own relaxation in HSE06 gained 0.05 eV at +3, 0.03 eV at +2, 0.02 eV at +1, 0.00 eV at 0 and 0.00 eV at −1.", "At a charge of −1 the defect can capture a hole from the valence-band top, which frees 5.20 eV. The atoms then move, by 2.0 amu^½ Å in mass-weighted distance, and give 1.80 eV to phonons, so the emission peaks at 3.40 eV. Of that relaxation, 0.68 eV is the correction for the cell's size, mostly for the ions' polarisation beyond it. The motion and its forces are only those within the cell. By the forces that set off that motion, the phonons' mean energy is 63 meV, and so the Huang–Rhys factor is 29. That makes the band 0.79 eV wide at half its height in the cold, and 0.86 eV at 300 K. The two states' parabolas cross 1.6 eV up, which is the classical barrier to capture without light. Any error in HSE06's gap passes into these energies. Stiff modes rule the phonons' mean energy, so the Huang–Rhys factor is a lower bound. In our one test, HSE06 put the emission of C in GaN 0.6 eV too low.", "That near the valence-band top, and at so high a charge, (+3/+2) may not lie in the gap at all, given the error of the correction for the cell's size.", "The charge +2 is stable by only 0.05 eV, which is within this method's error, so it may not be stable at all. In the study in r²SCAN, the last hole at a charge of +3, +2 and +1 is bound hardly more deeply, if at all, than one that traps itself in the perfect crystal, which gains 1.42 eV with its self-interaction avoided. So it may belong or pass to the host, and those charges may not be stable. HSE06 often makes so wide a gap too narrow, by a few tenths of an eV or, in the widest, by over 2 eV, so levels may lie further from one edge or both than is given, and one just inside the true gap may be missed."]}, "run_times": {"this_property": ["Our DFT code, r²SCAN single point (6 atoms, 128 k-points): 5 s on 4 vCPUs (Intel Xeon).", "Our DFT code, HSE06 single point with band energies (6 atoms, 108 k-points, bands at 3 k-points): 8 s on 16 vCPUs (Intel Xeon).", "Our DFT code, r²SCAN single point with band energies (6 atoms, 490 k-points, bands at 4 k-points): 4 s on 4 vCPUs (AMD EPYC 9R45).", "Our DFT code, r²SCAN DFPT Γ-point phonons, permittivity and Born charges with their ground state (6 atoms, 128 k-points, 128-point k-mesh for the density and further k-points of its own for the field's response): 30 s on 4 vCPUs (Intel Xeon).", "pydefect, finite-size charge corrections, 35 runs: 2 to 3 s each on 4 vCPUs (AMD EPYC), summing to 90 s.", "Its runs, timed or not, include those on the perfect crystal, and the semilocal search for the defect's structures."]}}